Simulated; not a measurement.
{"property": "capture of carriers at a defect's level", "host": "bixbyite Y₂O₃", "formula": "Y2O3", "space_group": "Ia-3", "defect": "an interstitial H", "symbol": "H_i", "level": "(+1/0)", "series": ["Capture at the levels of H_i in bixbyite Y₂O₃", "Capture at the (+1/0) level of H_i in bixbyite Y₂O₃, alone and with a neighbouring defect", "Capture at the (+1/0) level of interstitials in bixbyite Y₂O₃", "Capture at the (+1/0) level of interstitial H, in several hosts"], "method": "Every value is calculated by DFT, and not measured, in our plane-wave PAW DFT code. Each is under its method's name: the screened hybrid HSE06; DD-r²SCAN, which is r²SCAN with a share of 1/ε∞ = 0.267 of unscreened exact exchange; the middle-range hybrid HISS; or plain r²SCAN, whose gap is too narrow. The cell has 160 sites, on r²SCAN's lattice, with one mean-value k-point and smooth cutoffs centred on 510 eV (HSE06 and HISS) and 540 eV (DD-r²SCAN and r²SCAN). Each charge's start came from a search of many sites, shapes and spins in r²SCAN and HSE06, on an earlier build. HSE06 relaxed those starts. To find two states that a downhill path joins, one charge's structure is then given the other charge and relaxed. Each method relaxed both states at those spins, and followed each along the line through the minima, with closed shells kept unpolarised. Lower electronic states were searched for at both minima's structures, and not at the other points. The points take a looser SCF tolerance than the default, which moved a test's energy by under 0.2 meV. Where the carrier leaves its orbital on the defect, the difference of the two curves is extended as a straight line. Levels have Kumagai and Oba's correction (Phys. Rev. B 89, 195205), and count from that method's own band edges. The ions beyond the cell are added, as a second vibration that a point charge displaces, to the relaxation energies, Huang–Rhys factors, light, barriers and cross-sections. Cross-sections follow Alkauskas, Yan and Van de Walle (Phys. Rev. B 90, 075202), on each method's anharmonic curves. All take HSE06's electron–phonon coupling with the bands within 26 meV of the edge, uncorrected for the cell's charge, and a point charge's Sommerfeld factor at HSE06's harmonic mean mass. That analysis is by our own code. There is no spin–orbit coupling, dispersion term, vibrational entropy or narrowing of the gap by vibrations.", "lab_check": {"result": "This kind missed most of the marks that were set before it was compared with measurements. Only its levels passed. The figures are HSE06's, mostly for Si, Ge and GaN, and no gate oxide or silicon nitride was checked.", "levels": "Passed in HSE06 and DD-r²SCAN, and missed in the other two. 55 of 57 were found, and missed by 0.13 eV on average (10% of the gap), and by up to 0.67. DD-r²SCAN's missed by 0.13, HISS's by 0.18 and r²SCAN's by 0.28. Differences within a host missed by 0.14 eV, which is 90% of their mean size, though those over 0.2 eV had the right sign in 93% of pairs. The only three in oxides (Ga₂O₃ and ZnO) were all about 0.4 eV too shallow (34 to 71% of their depth). HSE06's gaps of GaN and AlN are 8% too narrow, and the other hybrids' 5 to 16% too wide. Oxides' gaps may be further off.", "relaxation_energies": "Missed. 20 were too large by 0.17 eV on average (53% of the measured mean), as an offset and not a factor, and the other hybrids' were larger still. In GaN about 0.07 eV of that comes from how the measured ones are defined. Changes within a host were good to 28%, and those over 0.1 eV had the right sign in 96% of pairs. Ten phonon energies were 37% too low, largely as they leave out the ions beyond the cell.", "light": "Missed. All 16 energies were too low, by 0.45 eV on average (17%; DD-r²SCAN's missed by 12% and HISS's by 11%) and by up to 1.3 in ZnO, though changes over 0.2 eV within a host all had the right sign. Ten widths in GaN were within 11% on average, but their order was unreliable.", "cross_sections": "Missed badly. 30 of 44 got a value. The 16 that release under three times their relaxation energy were off by a median factor of 10, and by up to 10⁵. The other 14 were off by a median factor of about 6,000, and by up to 10¹⁰ or more, nearly all too low, as were all 7 at attractive centres.", "barriers": "Missed. The cross-sections' own had a value for only 11, which missed by 0.02 eV on average, or as much as their size. Of the 16 classical barriers on the curves, 8 were under 0.1 eV, and the rest were 0.12 to 2.3 eV. So a high barrier or a small cross-section here doesn't show that the real capture is slow."}, "known_error": "A random sample, of 69 levels of 25 defects, was repeated in HSE06 in a cell about twice as large, at one k-point. In gaps over 2 eV the levels moved by 0.3% of the gap on average, the relaxation energies by 1.5% of their mean and the barriers by 5% of theirs. In narrower gaps those were 1.3%, 7% and 27%, the last mostly in a few cases. Cross-sections typically moved under twofold, but at worst by over 10⁵ (in Ge). By the later, fuller set of those repeats, about one in nine distances between the minima, and one in seven Huang–Rhys factors, moved by 10% or more. Searching 26 crossings in all coordinates changed their barriers by about 20% of their mean, and lowered 5 by over 0.1 eV. In a small cell, VASP's HSE06 repeated 172 sums of the two relaxation energies to 0.3% of their mean in the wider gaps, and to 0.5% in the narrower. In one more it ended in another electronic state, and was 55% higher. A barrier that rests on an extended curve is rough. Searching 61 defects again, with three times the random moves, found a lower state at 7 of their 183 stable charges (4%).", "definitions": "Q is the mass-weighted distance along the straight line from the higher charge's minimum (x = 0) to the lower's (x = 1). A charge's relaxation energy is its energy at the other's structure above its own minimum. Its phonon energy is from the cell's curvature along Q about that minimum, and its Huang–Rhys factor counts the phonons in its relaxation. A barrier on the curves is the least classical energy at which the two states meet, with the carrier at its band's edge. Tunnelling or a crossing off the line can make a real activation energy far lower, and a repulsive centre's field adds to it. Marcus's is (released − λ)²/4λ, for the mean relaxation energy λ, where the two are within twofold. A capture is inverted if it releases more than the final charge's relaxation energy. Light's energies are vertical ones, between the level and that band's edge. They're given where they lie in the gap and both charges keep the carrier on the defect, and don't show that it glows. A width is at half height, for a Gaussian. It takes one vibration along the line for all those in the cell, and so is narrower than they would give wherever soft and stiff ones both take part. A cross-section is for direct capture by many phonons alone, into one final structure, and is the coefficient over √(3kT/m), with the density-of-states mass. It leaves out capture through excited or hydrogen-like states, other vibrations, Auger capture and light, so a real one can be far larger. The carrier is taken to be in its band, though many oxides trap holes by themselves. A host's atom between the sites, with an empty site beside it, has sometimes just swung aside by about 1 Å, with its bonds whole. A small v is a vacancy.", "notes_with_values_in_HSE06_unless_they_name_another_method": ["In this host HSE06 traps a hole with no defect, about 0.13 eV from its band's edge. So a defect binds one only by as much as its level is deeper than that."], "band_gap_eV": {"HSE06": 5.66, "DD-r²SCAN": 6.82, "HISS": 6.42, "r²SCAN": 4.67}, "level_above_valence_band_eV": {"HSE06": 5.1, "DD-r²SCAN": 5.82, "HISS": 5.79, "r²SCAN": 4.3}, "distance_between_the_minima_u½Å": {"HSE06": 2.88, "DD-r²SCAN": 2.9, "HISS": 2.88, "r²SCAN": 2.85}, "longest_move_of_an_atom_Å": {"HSE06": 0.15, "DD-r²SCAN": 0.15, "HISS": 0.15, "r²SCAN": 0.15}, "part_of_each_relaxation_energy_from_ions_beyond_the_cell_eV": 0.29, "states": [{"charge": 1, "net_spin_μB": 0, "structure_in_HSE06": "One H lies between the sites, with 1 O at 0.98 Å.", "relaxation_energy_eV": {"HSE06": 1.36, "DD-r²SCAN": 1.43, "HISS": 1.45, "r²SCAN": 1.3}, "phonon_energy_meV": {"HSE06": 33, "DD-r²SCAN": 34, "HISS": 34, "r²SCAN": 32}, "Huang_Rhys_factor": {"HSE06": 36.0, "DD-r²SCAN": 38.0, "HISS": 38.0, "r²SCAN": 35.0}}, {"charge": 0, "net_spin_μB": 1, "structure_in_HSE06": "One H lies between the sites, with 1 O at 0.98 Å.", "relaxation_is_a_rough_one_from_an_extended_curve_in": "HSE06, DD-r²SCAN, HISS and r²SCAN", "relaxation_energy_eV": {"HSE06": 1.27, "DD-r²SCAN": 1.28, "HISS": 1.38, "r²SCAN": 1.14}, "phonon_energy_meV": {"HSE06": 33, "DD-r²SCAN": 34, "HISS": 34, "r²SCAN": 32}, "Huang_Rhys_factor": {"HSE06": 34.0, "DD-r²SCAN": 33.0, "HISS": 36.0, "r²SCAN": 31.0}}], "electron_capture": {"reaction": "H_i(+1) + e⁻ → H_i(0)", "centre": "attractive", "energy_released_eV": {"HSE06": 0.56, "DD-r²SCAN": 0.99, "HISS": 0.63, "r²SCAN": 0.37}, "barrier_rests_on_an_extended_curve_in": "HSE06, DD-r²SCAN, HISS and r²SCAN", "barrier_on_the_curves_eV": {"DD-r²SCAN": 0.02}, "Marcus's_barrier_eV": {"HSE06": 0.11, "DD-r²SCAN": 0.02, "HISS": 0.11, "r²SCAN": 0.15}, "absorbed_light_that_frees_the_carrier_eV": {"HSE06": 1.92, "DD-r²SCAN": 2.42, "HISS": 2.08, "r²SCAN": 1.66}, "doubts_on_the_cross_section": "A value over 8.2e-14 cm² passes what s-wave scattering allows at 300 K, so it only shows that the capture is very fast.", "direct_multiphonon_cross_section_at_300_K_cm²": {"HSE06": 2.9e-14, "DD-r²SCAN": 7.7e-13, "HISS": 2.6e-14, "r²SCAN": 6.9e-15}, "its_range_among_the_hybrids_in_decades": 1.5, "in_HSE06": {"coupling_eV_per_u½Å": 0.1, "coupling_taken_at": "H_i(0)", "Sommerfeld_factor_at_300_K": 9.2, "coefficient_at_300_K_cm³_per_s": 4.7e-07, "cross_section_cm²": {"150 K": 1.3e-14, "450 K": 4.2e-14}, "its_activation_energy_near_300_K_eV": 0.03}}, "hole_capture": {"reaction": "H_i(0) + h⁺ → H_i(+1)", "centre": "neutral", "energy_released_eV": {"HSE06": 5.1, "DD-r²SCAN": 5.82, "HISS": 5.79, "r²SCAN": 4.3}, "barrier_on_the_curves_eV": {"HSE06": "over 2.5", "DD-r²SCAN": "over 2.5", "HISS": "over 2.5"}, "Marcus's_barrier_eV": {"HSE06": "over 2.5", "DD-r²SCAN": "over 2.5", "HISS": "over 2.5", "r²SCAN": 1.96}, "emitted_light_eV": {"HSE06": 3.73, "DD-r²SCAN": 4.39, "HISS": 4.35, "r²SCAN": 3.01}, "its_width_at_0_K_eV": {"HSE06": 0.56, "DD-r²SCAN": 0.57, "HISS": 0.58, "r²SCAN": 0.55}, "doubts_on_the_cross_section": "In HSE06 the capture releases over three times its relaxation energy, where one vibration gives far too little, and other routes usually take over.", "direct_multiphonon_cross_section_at_300_K_cm²": {"HSE06": "under 1e-24", "DD-r²SCAN": "under 1e-24", "HISS": "under 1e-24", "r²SCAN": "under 1e-24"}, "in_HSE06": {"coupling_eV_per_u½Å": 0.013, "coupling_taken_at": "H_i(0)", "Sommerfeld_factor_at_300_K": 1.0}}, "agreement_between_methods": {"the_level_lies": {"in the gap's upper half": "HSE06, DD-r²SCAN, HISS and r²SCAN"}, "the_lower_barrier_on_the_curves_is": {"the electron's": "HSE06, DD-r²SCAN, HISS and r²SCAN"}, "the_electron's_capture_is": {"not inverted": "HSE06, DD-r²SCAN, HISS and r²SCAN"}, "the_hole's_capture_is": {"inverted": "HSE06, DD-r²SCAN, HISS and r²SCAN"}, "range_of_λ_among_the_hybrids_as_percent_of_its_mean": 7}, "atoms_in_HSE06": {"orbital_that_takes_the_carrier": "By Löwdin's projections at x = 0.5 and one k-point, which can make like atoms differ, it has 24% on Y3 (mostly d), 17% on Y7 (mostly d), 15% on Y8 (mostly d) and 15% on Y5 (mostly d), and 11% on the half of the atoms that is furthest from the defect.", "bonds_and_near_distances_that_change_most_Å_from_+1_to_0": ["Y3–O1 2.387 → 2.518", "Y5–O8 2.260 → 2.370", "Y8–O9 2.268 → 2.377", "Y6–O6 2.291 → 2.213", "O3–Y4 2.288 → 2.217", "O7–Y9 2.281 → 2.211"], "columns": "atom | place at x = 0, in Å from the defect's middle | move to x = 1, in Å | moments at x = 0 and 1, in μB | Bader charges likewise", "nearest_atoms": ["H1 | 0.00 0.00 0.00 | -0.08 -0.01 -0.05 | 0.00 0.00 | 0.58 0.57", "O1 | -0.62 0.68 0.36 | -0.02 0.00 0.01 | 0.00 0.01 | -1.41 -1.41", "O2 | 1.22 -1.35 0.48 | 0.03 -0.02 0.02 | 0.00 0.00 | -1.49 -1.49", "Y1 | 0.30 -0.33 2.28 | 0.01 0.00 -0.01 | 0.00 0.00 | 2.21 2.21", "Y2 | 0.27 2.47 -0.99 | -0.01 -0.01 0.00 | 0.00 0.00 | 2.24 2.24", "Y3 | -2.49 0.04 -0.99 | -0.09 -0.07 -0.10 | 0.00 0.23 | 2.23 1.86", "O3 | -1.24 -1.54 -1.94 | 0.12 0.02 0.07 | 0.00 0.03 | -1.49 -1.50", "O4 | 1.73 1.01 -1.94 | 0.00 0.00 0.01 | 0.00 0.00 | -1.49 -1.49", "O5 | -1.14 1.33 -2.39 | -0.01 0.00 -0.01 | 0.00 0.00 | -1.49 -1.50", "Y4 | 0.25 -2.94 -0.91 | 0.03 -0.01 0.01 | 0.00 0.01 | 2.24 2.24", "O6 | -4.03 0.89 -2.29 | -0.07 0.13 -0.02 | 0.00 0.03 | -1.48 -1.50", "Y5 | -2.05 -2.93 -3.56 | -0.05 0.09 0.07 | 0.00 0.17 | 2.23 2.17", "Y6 | -5.05 2.39 -0.90 | 0.00 0.02 0.01 | 0.00 0.01 | 2.25 2.24", "Y7 | -5.06 -2.94 -0.89 | 0.07 0.07 -0.07 | 0.00 0.15 | 2.24 2.18", "O7 | -3.67 -1.89 -4.71 | 0.01 -0.06 -0.11 | 0.00 0.03 | -1.49 -1.50", "Y8 | -5.06 -0.28 -3.91 | 0.08 -0.07 0.05 | 0.00 0.17 | 2.23 2.16", "O8 | -1.23 -4.31 -5.15 | -0.01 0.01 0.00 | 0.00 0.01 | -1.49 -1.49", "O9 | -6.43 1.34 -4.71 | 0.01 0.00 0.01 | 0.00 0.00 | -1.49 -1.49", "Y9 | -5.05 -2.93 -6.20 | -0.01 -0.01 -0.02 | 0.00 0.01 | 2.25 2.24"]}, "curves_in_HSE06": {"columns": "x | Q in u½Å | the cell's energy in eV above its own minimum, of H_i(+1) | of H_i(0). Brackets mark a point that the curve leaves out, as one charge's electrons are changing their state there or before it, and a dash one that wasn't obtained.", "points": ["-1.54 | -4.44 | 2.603 | (3.160)", "-1.14 | -3.27 | 1.402 | (1.988)", "-0.75 | -2.14 | 0.602 | (1.210)", "-0.36 | -1.04 | 0.141 | (0.766)", "0.00 | 0.00 | 0.000 | (0.620)", "0.25 | 0.72 | 0.067 | (0.497)", "0.50 | 1.44 | 0.268 | 0.247", "0.75 | 2.16 | 0.602 | 0.065", "1.00 | 2.88 | 1.070 | 0.000", "1.37 | 3.94 | 2.009 | 0.151", "1.74 | 4.99 | 3.221 | 0.607", "2.11 | 6.07 | 4.753 | 1.405", "2.50 | 7.19 | 6.657 | 2.604"]}, "host_crystal": {"primitive_cell_Å": ["5.3045 5.3045 5.3045", "5.3045 -5.3045 -5.3045", "-5.3045 5.3045 -5.3045"], "supercell_matrix": [[-1, 1, 0], [0, -1, 1], [1, 2, 1]], "nearest_image_Å": 15, "means_over_directions_in_r²SCAN": {"optical_permittivity": 3.75, "static_permittivity": 12.8, "mean_longitudinal_optical_phonon_meV": 74}, "masses_of_one_band_and_valley_in_HSE06": {"electron": {"density_of_states": 0.52, "harmonic_mean": 0.52}, "hole": {"density_of_states": 2.9, "harmonic_mean": 2.5}}}, "notes_on_the_results": {"notes_with_values_in_HSE06_unless_they_name_another_method": ["H_i(0) is never the lowest charge (a negative U), by at least 1.61 eV: +1 and -1 are equal at 3.49 eV from the valence band's edge."]}, "run_times": ["HSE06 relaxation and search for lower electronic states in our DFT code, 3 runs (161 atoms): 25 to 41 s each on one H100.", "HSE06 in our DFT code: both charges' relaxations, the points of both curves, and the searches for lower electronic states (161 atoms): 216 s on one H100.", "HSE06 relaxation of the perfect supercell, and band edges in the primitive cell, in our DFT code (160 atoms): 20 s on one H200.", "HSE06 electron–phonon couplings with the band edges in our DFT code (161 atoms): 207 s on one H100.", "DD-r²SCAN in our DFT code: both charges' relaxations, the points of both curves, and the searches for lower electronic states (161 atoms): 298 s on one H100.", "DD-r²SCAN relaxation of the perfect supercell, and band edges in the primitive cell, in our DFT code (160 atoms): 20 s on one H200.", "HISS in our DFT code: both charges' relaxations, the points of both curves, and the searches for lower electronic states (161 atoms): 264 s on one H100.", "HISS relaxation of the perfect supercell, and band edges in the primitive cell, in our DFT code (160 atoms): 37 s on one H200.", "r²SCAN in our DFT code: both charges' relaxations, the points of both curves, and the searches for lower electronic states (161 atoms): 1,180 s on 32 vCPUs (AMD EPYC 9755).", "r²SCAN relaxation of the perfect supercell, and band edges in the primitive cell, in our DFT code (160 atoms): 18 s on 32 vCPUs (AMD EPYC)."]}